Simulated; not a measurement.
{"formula": "LaRu2B2", "space_group": "Fddd", "property": "surface energy and work function", "of": {"face": "(1 1 1)", "termination": "La, with B at 0.34 Å beneath it as cut"}, "method": {"name": "r²SCAN on a slab", "program": "dft", "known_error": "In our r²SCAN tests, work functions were 0.2 eV too low on average and up to 0.7 (37 faces of 16 crystals), and five elements' mean surface energies within 21% of measurement; compounds' are untested."}, "notes": ["The surface stress is rough: in our test on one face of a metal, it went from 0.8 to 1.9 N/m with the mesh and the thickness.", "The cut breaks 18.7 La–Ru (3.04 to 3.53 Å), 12.4 La–B (2.95 to 3.08 Å), 9.3 La–La (3.79 Å), 6.2 Ru–B (2.10 Å) and 3.1 Ru–Ru (2.82 Å) bonds per nm², for the two new faces together.", "The slab is bare and stoichiometric. A learned potential (PET-OMat) chose its cut and starting positions, from which r²SCAN relaxed it. A reconstruction may have been missed, and no other thickness was tried."], "values": {"surface_energy_J_per_m2": 1.62, "work_function_eV": 2.88, "tensile_surface_stress_averaged_over_directions_N_per_m": 1.8, "outer_atoms_move_out_from_slab_middle_A": {"La": -0.1}}, "structure": {"origin_choice": 2, "cell": {"a": 6.502, "b": 9.17, "c": 10.144}, "sites": [["La", "8a", 0.125, 0.125, 0.125], ["Ru", "16g", 0.125, 0.125, 0.4883], ["B", "16f", 0.125, 0.4471, 0.125]], "relaxed_in": "r²SCAN", "starting_structure": "a calculated one from the Open Quantum Materials Database", "slab": {"atoms": 30, "thickness_A": 14.1, "surface_cell": {"a": 5.62, "b": 6.02, "gamma": 108.2}}}, "ground_state": {"method": "r²SCAN", "program": "dft", "energy_above_hull_meV_per_atom": 0, "magnetic_order": "none"}, "run_times": {"this_property": ["The learned potential PET-OMat, first guess at the structure, which DFT may not use (10 atoms): 9 s on 4 vCPUs (AMD EPYC).", "The learned potential PET-OMat, screening and relaxations of candidate slabs, 3 runs (at most 112 atoms): from 55 s (1 face) to 6.1 min (13 faces) on 16 vCPUs (AMD EPYC), summing to 8.7 min.", "r²SCAN relaxation in a fixed cell, 3 runs (30 atoms, cell with vacuum): from 30 s (36 k-points, 5 steps) to 51 s (49 k-points, 5 steps) on 16 vCPUs (AMD EPYC), summing to 2.1 min.", "r²SCAN single point, 6 runs: from 22 s (10 atoms, 1,215 k-points) to 67 s (30 atoms, 90 k-points, cell with vacuum) on 16 vCPUs (AMD EPYC), summing to 4.2 min.", "Together these used 4.0 vCPU-hours.", "These runs were for 3 cuts of its faces together."]}}